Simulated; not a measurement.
{"subject": "A step of wet etching: the Ge–Si bond of Ge(SiH₃)(OH)₂–SiH₃, attacked in water by OH⁻ with N(CH₃)₄⁺, with 3 further water molecules", "context": "The cluster is a free molecule that stands for one site of SiGe, with no lattice to hold it. The etchant is met in concentrated TMAH. Clusters and etchants are crossed systematically, so this needn't be a workable etch, and one step's rate isn't a film's etch rate.", "cluster_smiles": "[OH][Ge:1]([OH])([SiH3])[SiH3:2]", "etchant_smiles": "[OH-:3].C[N+](C)(C)C", "numbered_atoms": "1 is the centre, 2 leaves it, and 3 or an atom like it attacks. Protons on N, O, S and halogens are free to move, so the names are of the starting forms.", "total_charge": 0, "method": {"search": "A learned potential (OrbMol-v2), with a correction for the solvent that we fitted to DFT, searched at random for the complexes, intermediates and saddles, with protons passing directly or by way of the other molecules. It kept only paths on which the named etchant breaks the named bond, though a water may bind the centre too, and which leave the cluster's other bonds whole. So an attack by another of the molecules, on another bond or on a capping group may be faster. Most of that search ran on a quicker network that we taught to copy the potential, which then refined the lowest. All structures are closed shells, so no path by way of radicals, or of the solid's own electrons and holes, was searched.", "structures_and_vibrations": "B3LYP-D4 in PySCF, in a C-PCM continuum of water with SMD's radii (but at least 2 Å for metals), then converged the lowest candidates, followed each saddle downhill to both its ends by relaxations in short steps, and gave the vibrations, by differences of its forces. Its basis is def2-SVP on H to F, and def2-TZVP on heavier atoms without the main groups' f functions, with diffuse functions on N, chalcogens and halogens. Every structure, vibration and energy here is from DFT or beyond. ", "energies": "Final energies are single points by PySCF, in the def2-TZVPD basis with density fitting, in SMD's continuum of water at 25 °C, with SMD18's radii for Br and I and at least 2 Å for each metal. Elements past Kr have def2's scalar-relativistic core potentials, and there is no other relativity, no spin–orbit coupling and no counterpoise correction. The second continuum is C-PCM, with 1.2 times the van der Waals radii (1.32 Å for H, and at least 2.4 Å for metals) and no surface tensions. The values in a vacuum are on the same structures. There most ions with two or more negative charges don't bind their last electrons, which only the basis holds in. CCSD(T) is a composite estimate of its basis limit in a vacuum, with ωB97M-V's solvation energy added: Hartree–Fock in quadruple zeta, MP2's correlation extrapolated from triple and quadruple zeta (both by PySCF), and Psi4's DLPNO-CCSD(T) less its local MP2 in triple zeta, with its normal cut-offs, but for a tight one on pairs and looser ones on triples. The bases are jun-cc-pV(n+d)Z for H, B to F and Al to Cl, cc-pwCVnZ for the d block, and aug-cc-pwCVnZ less its highest diffuse shell for the heavier p block, with core potentials from Cu on. The d block's outer cores and the heavier p block's d shells are correlated, and other cores are frozen. On 14 small reactions of ours, the local approximation was 0.014 eV (0.6% of their mean size) from canonical CCSD(T) on average, and at most 0.04 eV (3%), and bound every complex a little too weakly.", "charges_and_bond_orders": "Charges, Wiberg's bond orders (both in intrinsic atomic orbitals) and frontier levels are ωB97M-V's in SMD. Atoms are numbered by their lines in that point's own structure, and angles are in degrees.", "free_energies": "A free energy adds to each method's energy the zero-point and thermal terms of a rigid rotor and harmonic oscillator, with Grimme's free-rotor entropy for soft modes, at 1 mol/L. Each state is the lowest arrangement that was found for it, with no symmetry number or entropy of conformers, so values are for one bond. Changes of conformer and of hydrogen bonds, the moves of protons away from an intermediate's centre or within the reactants' and products' complexes, and a metal's uptake of water are all taken to be fast.", "barriers_and_rates": "The barrier is the largest rise in free energy along the path, from the separate reactants, their complex, or any intermediate that is reached before that rise's top. B3LYP-D4, with estimated thermal terms, judges which minima off the path are so reached. But where such a minimum seemed deep enough to raise the barrier, and its way in lay within about 30 kJ/mol of that top, ωB97M-V at 25 °C settles it for all methods. Every method's barrier is along the path that is lowest by ωB97M-V, which needn't be its own lowest. Rates are Eyring's, with no tunnelling or recrossing. The continuum is that of pure water at 25 °C at every temperature, which is a rough stand-in for a hot or concentrated bath, and its own entropy is counted in the energy. Bringing molecules together costs a gas's entropy here, so a barrier from the separate reactants probably grows too fast with temperature, by roughly 15 kJ/mol in 100 K, and these rates give no reliable activation energy."}, "known_errors": "These calculations missed their check against measurements, in every method. On 31 measured rates of molecules in water, ωB97M-V's barriers are 13 kJ/mol (17%) off on average, which is over a hundredfold in rate. It orders 49 of 53 clearly different pairs of molecules' rates rightly, but its differences are about as far off as the measured ones are large. Against 19 etch rates of Si, Ge and their compounds, each taken as one site's barrier, it's 27 kJ/mol (30%) off, and orders only 16 of 21 clear pairs rightly, so it doesn't predict selectivities. Its 22 activation energies are 30 kJ/mol (51%) too low on average. No molecule tested an oxidation, fluoride's attack on Si, or any bond of Si or Ge but Si–O, and nothing tested HfO₂, ZrO₂, a low-k film or any III–V compound but AlN. For bonds of Ge, ωB97M-V rightly makes SiGe slower than Si in TMAH, but with a barrier 40 kJ/mol (46%) too high. That of Ge in H₂O₂ is 57 (83%) too high, which wrongly makes it slower than Si there, though it really etches far faster. Water's own path also runs in such a bath, so a barrier above water's doesn't mean that this etchant slows the step. In our own tests, three new searches in place of the one, with an earlier and less thorough way of following them up, moved 102 barriers by 4 kJ/mol (6%) on average, 13 of them by over 10, and by at most 26. Converging and vibrating the structures again in a triple-zeta basis on every atom moved 21 smaller cases' barriers by 1.2 kJ/mol (1.4%) on average, and by at most 4. The forces leave out the grid's response. Adding it, on a finer grid, moved 34 structures' free energies by 0.3 kJ/mol on average (0.4% of a typical barrier), and by at most 3.", "separate_reactants": {"about": "The zero of every level is the cluster alone at 1 mol/L, and the etchant together with its waters at 1 mol/L, each in the continuum. That leaves out the coming together of C₄H₁₂N⁺ and OH⁻ from a dilute bath, whose free energy is +6 kJ/mol by ωB97M-V at 1 mol/L, from three waters round each.", "cluster": {"centre": "Ge2", "centre's_charge": 0.85, "centre's_neighbours": [{"atoms": "Ge2–Si5", "group": "SiH₃, which leaves", "length_ang": 2.409, "bond_order": 0.93, "charge": 0.41}, {"atoms": "Ge2–O1", "group": "OH", "length_ang": 1.83, "bond_order": 0.74, "charge": -0.89, "hydrogen_bonds_accepted": 0, "angle_from_the_leaving_atom": 109}, {"atoms": "Ge2–O3", "group": "OH", "length_ang": 1.83, "bond_order": 0.74, "charge": -0.89, "hydrogen_bonds_accepted": 0, "angle_from_the_leaving_atom": 110}, {"atoms": "Ge2–Si4", "group": "SiH₃", "length_ang": 2.398, "bond_order": 0.96, "charge": 0.44, "angle_from_the_leaving_atom": 123}], "highest_filled_eV": -9.511, "lowest_empty_eV": 0.824}, "etchant_with_its_waters": {"molecules": "C₄H₁₂N⁺ + OH⁻ + 3 H₂O", "highest_filled_eV": -9.823}}, "mechanism": "associative: the centre takes a new group, and the bond breaks afterwards", "lowest_path_found": [{"point": "the reactants' complex", "molecules": "GeSi₂H₇O₂⁻ + C₄H₁₂N⁺ + 4 H₂O", "free_energy_at_25_C_kJ_per_mol": {"ωB97M-V": -0.6, "PBE0-D3(BJ)": -2.4, "r²SCAN-D4": -6.4, "LC-ωPBE-D3(BJ)": -0.1, "ωB97M-V in C-PCM": -4.0}, "energy_without_thermal_terms_by_ωB97M-V_kJ_per_mol": -64.8, "centre": "Ge2", "centre's_charge": 0.83, "centre's_neighbours": [{"atoms": "Ge2–Si5", "group": "SiH₃, which leaves", "length_ang": 2.412, "bond_order": 0.93, "charge": 0.38}, {"atoms": "Ge2–O1", "group": "OH", "length_ang": 1.865, "bond_order": 0.68, "charge": -0.86, "hydrogen_bonds_accepted": 1, "angle_from_the_leaving_atom": 107}, {"atoms": "Ge2–O3", "group": "O", "length_ang": 1.763, "bond_order": 0.92, "charge": -0.97, "hydrogen_bonds_accepted": 3, "angle_from_the_leaving_atom": 111}, {"atoms": "Ge2–Si4", "group": "SiH₃", "length_ang": 2.411, "bond_order": 0.93, "charge": 0.38, "angle_from_the_leaving_atom": 117}]}, {"point": "saddle 1", "what": "Between the two ends of its descents, Ge2–O6 forms, H15 moves from O14 to O1 and H41 moves from O6 to O14.", "unstable_mode_per_cm": "755i", "that_mode_mostly_changes": ["O6–H41", "O14–H41"], "free_energy_at_25_C_kJ_per_mol": {"ωB97M-V": 30.2, "PBE0-D3(BJ)": 30.8, "r²SCAN-D4": 24.6, "LC-ωPBE-D3(BJ)": 33.9, "ωB97M-V in C-PCM": 21.7}, "energy_without_thermal_terms_by_ωB97M-V_kJ_per_mol": -29.5, "centre": "Ge2", "centre's_charge": 0.85, "centre's_neighbours": [{"atoms": "Ge2–Si5", "group": "SiH₃, which leaves", "length_ang": 2.397, "bond_order": 0.94, "charge": 0.42}, {"atoms": "Ge2–O1", "group": "OH", "length_ang": 1.82, "bond_order": 0.75, "charge": -0.85, "hydrogen_bonds_accepted": 1, "angle_from_the_leaving_atom": 113}, {"atoms": "Ge2–O3", "group": "OH", "length_ang": 1.876, "bond_order": 0.63, "charge": -0.87, "hydrogen_bonds_accepted": 1, "angle_from_the_leaving_atom": 106}, {"atoms": "Ge2–Si4", "group": "SiH₃", "length_ang": 2.397, "bond_order": 0.93, "charge": 0.4, "angle_from_the_leaving_atom": 123}, {"atoms": "Ge2–O6", "group": "OH", "length_ang": 2.674, "bond_order": 0.13, "charge": -0.94, "hydrogen_bonds_accepted": 1, "angle_from_the_leaving_atom": 73}], "other_changing_bonds": [{"atoms": "O6–H41", "length_ang": 1.254, "bond_order": 0.4}, {"atoms": "O14–H41", "length_ang": 1.175, "bond_order": 0.47}]}, {"point": "intermediate 1", "what": "an adduct", "molecules": "GeSi₂H₉O₃⁻ + C₄H₁₂N⁺ + 3 H₂O", "free_energy_at_25_C_kJ_per_mol": {"ωB97M-V": 13.6, "PBE0-D3(BJ)": 19.8, "r²SCAN-D4": 14.9, "LC-ωPBE-D3(BJ)": 19.8, "ωB97M-V in C-PCM": 5.6}, "energy_without_thermal_terms_by_ωB97M-V_kJ_per_mol": -53.0, "centre": "Ge2", "centre's_charge": 0.86, "centre's_neighbours": [{"atoms": "Ge2–Si5", "group": "SiH₃, which leaves", "length_ang": 2.402, "bond_order": 0.93, "charge": 0.38}, {"atoms": "Ge2–O1", "group": "OH", "length_ang": 1.863, "bond_order": 0.66, "charge": -0.85, "hydrogen_bonds_accepted": 1, "angle_from_the_leaving_atom": 118}, {"atoms": "Ge2–O3", "group": "OH", "length_ang": 1.987, "bond_order": 0.49, "charge": -0.9, "hydrogen_bonds_accepted": 1, "angle_from_the_leaving_atom": 92}, {"atoms": "Ge2–Si4", "group": "SiH₃", "length_ang": 2.404, "bond_order": 0.93, "charge": 0.38, "angle_from_the_leaving_atom": 126}, {"atoms": "Ge2–O6", "group": "OH", "length_ang": 2.044, "bond_order": 0.45, "charge": -0.92, "hydrogen_bonds_accepted": 1, "angle_from_the_leaving_atom": 86}], "imaginary_modes_counted_as_real_per_cm": ["23i"]}, {"point": "saddle 2", "what": "Between the two ends of its descents, Ge2–Si5 breaks.", "unstable_mode_per_cm": "39i", "that_mode_mostly_changes": ["Ge2–Si5"], "free_energy_at_25_C_kJ_per_mol": {"ωB97M-V": 61.9, "PBE0-D3(BJ)": 64.9, "r²SCAN-D4": 66.1, "LC-ωPBE-D3(BJ)": 78.7, "ωB97M-V in C-PCM": 47.8}, "energy_without_thermal_terms_by_ωB97M-V_kJ_per_mol": -11.1, "centre": "Ge2", "centre's_charge": 1.25, "centre's_neighbours": [{"atoms": "Ge2–Si5", "group": "SiH₃, which leaves", "length_ang": 3.368, "bond_order": 0.18, "charge": -0.28}, {"atoms": "Ge2–O1", "group": "OH", "length_ang": 1.807, "bond_order": 0.76, "charge": -0.91, "hydrogen_bonds_accepted": 0, "angle_from_the_leaving_atom": 176}, {"atoms": "Ge2–O3", "group": "OH", "length_ang": 1.827, "bond_order": 0.69, "charge": -0.84, "hydrogen_bonds_accepted": 1, "angle_from_the_leaving_atom": 78}, {"atoms": "Ge2–Si4", "group": "SiH₃", "length_ang": 2.379, "bond_order": 0.93, "charge": 0.42, "angle_from_the_leaving_atom": 76}, {"atoms": "Ge2–O13", "group": "OH", "length_ang": 1.827, "bond_order": 0.69, "charge": -0.84, "hydrogen_bonds_accepted": 1, "angle_from_the_leaving_atom": 79}]}, {"point": "intermediate 2", "what": "an intermediate with the bond broken and a new group on the centre", "molecules": "GeSiH₆O₃ + C₄H₁₂N⁺ + SiH₃⁻ + 3 H₂O", "free_energy_at_25_C_kJ_per_mol": {"ωB97M-V": 53.7, "PBE0-D3(BJ)": 56.3, "r²SCAN-D4": 56.4, "LC-ωPBE-D3(BJ)": 69.1, "ωB97M-V in C-PCM": 41.5}, "energy_without_thermal_terms_by_ωB97M-V_kJ_per_mol": -10.6, "centre": "Ge2", "centre's_charge": 1.3, "centre's_neighbours": [{"atoms": "Ge2–Si5", "group": "SiH₃, which leaves", "length_ang": 4.217, "bond_order": 0, "charge": -0.29}, {"atoms": "Ge2–O1", "group": "OH", "length_ang": 1.786, "bond_order": 0.81, "charge": -0.9, "hydrogen_bonds_accepted": 0, "angle_from_the_leaving_atom": 119}, {"atoms": "Ge2–O3", "group": "OH", "length_ang": 1.8, "bond_order": 0.75, "charge": -0.86, "hydrogen_bonds_accepted": 1, "angle_from_the_leaving_atom": 48}, {"atoms": "Ge2–Si4", "group": "SiH₃", "length_ang": 2.392, "bond_order": 0.92, "charge": 0.42, "angle_from_the_leaving_atom": 69}, {"atoms": "Ge2–O6", "group": "OH", "length_ang": 1.823, "bond_order": 0.7, "charge": -0.85, "hydrogen_bonds_accepted": 1, "angle_from_the_leaving_atom": 135}]}, {"point": "saddle 3", "what": "Between the two ends of its descents, H16 moves from O3 to Si5.", "unstable_mode_per_cm": "1141i", "that_mode_mostly_changes": ["O3–H16", "Si5–H16"], "free_energy_at_25_C_kJ_per_mol": {"ωB97M-V": 67.5, "PBE0-D3(BJ)": 64.8, "r²SCAN-D4": 55.5, "LC-ωPBE-D3(BJ)": 76.9, "ωB97M-V in C-PCM": 58.0}, "energy_without_thermal_terms_by_ωB97M-V_kJ_per_mol": 11.3, "centre": "Ge2", "centre's_charge": 1.29, "centre's_neighbours": [{"atoms": "Ge2–Si5", "group": "SiH₃, which leaves", "length_ang": 4.125, "bond_order": 0, "charge": -0.02}, {"atoms": "Ge2–O1", "group": "OH", "length_ang": 1.798, "bond_order": 0.78, "charge": -0.9, "hydrogen_bonds_accepted": 0, "angle_from_the_leaving_atom": 127}, {"atoms": "Ge2–O3", "group": "OH", "length_ang": 1.767, "bond_order": 0.86, "charge": -0.94, "hydrogen_bonds_accepted": 1, "angle_from_the_leaving_atom": 43}, {"atoms": "Ge2–Si4", "group": "SiH₃", "length_ang": 2.394, "bond_order": 0.92, "charge": 0.39, "angle_from_the_leaving_atom": 72}, {"atoms": "Ge2–O6", "group": "OH", "length_ang": 1.838, "bond_order": 0.67, "charge": -0.85, "hydrogen_bonds_accepted": 1, "angle_from_the_leaving_atom": 129}], "other_changing_bonds": [{"atoms": "O3–H16", "length_ang": 1.241, "bond_order": 0.39}, {"atoms": "Si5–H16", "length_ang": 1.845, "bond_order": 0.55}], "other_imaginary_modes_counted_as_real_per_cm": ["21i"]}, {"point": "the products' complex", "molecules": "GeSiH₅O₃⁻ + C₄H₁₂N⁺ + SiH₄ + 3 H₂O", "free_energy_at_25_C_kJ_per_mol": {"ωB97M-V": -25.6, "PBE0-D3(BJ)": -11.6, "r²SCAN-D4": -23.3, "LC-ωPBE-D3(BJ)": -18.0, "ωB97M-V in C-PCM": -26.8}, "energy_without_thermal_terms_by_ωB97M-V_kJ_per_mol": -78.2, "centre": "Ge2", "centre's_charge": 1.29, "centre's_neighbours": [{"atoms": "Ge2–Si5", "group": "SiH₄, which leaves", "length_ang": 5.082, "bond_order": 0, "charge": 0.57}, {"atoms": "Ge2–O1", "group": "OH", "length_ang": 1.835, "bond_order": 0.68, "charge": -0.85, "hydrogen_bonds_accepted": 1}, {"atoms": "Ge2–O3", "group": "OH", "length_ang": 1.828, "bond_order": 0.69, "charge": -0.91, "hydrogen_bonds_accepted": 0}, {"atoms": "Ge2–Si4", "group": "SiH₃", "length_ang": 2.402, "bond_order": 0.9, "charge": 0.36}, {"atoms": "Ge2–O12", "group": "O", "length_ang": 1.734, "bond_order": 0.99, "charge": -1.01, "hydrogen_bonds_accepted": 2}]}], "barrier": {"at_25_C_kJ_per_mol": {"ωB97M-V": 68.1, "PBE0-D3(BJ)": 67.3, "r²SCAN-D4": 72.6, "LC-ωPBE-D3(BJ)": 78.8, "ωB97M-V in C-PCM": 62.0}, "range_over_the_methods_kJ_per_mol": 16.8, "that_range_as_percent_of_ωB97M-V's_barrier": 25, "by_ωB97M-V_it_runs": "from the reactants' complex to saddle 3", "its_parts_by_ωB97M-V_kJ_per_mol": {"energy_in_a_vacuum": 63.6, "the_continuum": 12.5, "zero_point_energy": -12.5, "thermal_enthalpy": -3.9, "minus_T_times_entropy": 8.4}, "the_same_rise_by_the_structures'_B3LYP-D4_kJ_per_mol": 79.4}, "rates": [{"celsius": 25, "barrier_by_ωB97M-V_kJ_per_mol": 68.1, "log10_of_the_rate_per_second_with_1_mol_per_L_of_etchant_with_its_parts_together": {"ωB97M-V": 0.9, "PBE0-D3(BJ)": 1.0, "r²SCAN-D4": 0.1, "LC-ωPBE-D3(BJ)": -1.0, "ωB97M-V in C-PCM": 1.9}}, {"celsius": 80, "barrier_by_ωB97M-V_kJ_per_mol": 78.5, "log10_of_the_rate_per_second_with_1_mol_per_L_of_etchant_with_its_parts_together": {"ωB97M-V": 1.3, "PBE0-D3(BJ)": 1.6, "r²SCAN-D4": 1.4, "LC-ωPBE-D3(BJ)": -0.5, "ωB97M-V in C-PCM": 2.7}}], "net_reaction": {"about": "That bond's reaction with the neutral reagent, between separate molecules in the continuum with no explicit water, each at 1 mol/L but for water, which is pure. Against eight measured equilibria, ωB97M-V's net reactions are 28 kJ/mol (109%) too favourable for the four in which HF replaces a borate's OH, and 6 (47%) off on average for the rest.", "smiles": "O + [OH][Ge]([OH])([SiH3])[SiH3] >> [OH][Ge]([OH])([OH])[SiH3] + [SiH4]", "free_energy_at_25_C_kJ_per_mol": {"ωB97M-V": -41.9, "PBE0-D3(BJ)": -27.2, "r²SCAN-D4": -40.2, "LC-ωPBE-D3(BJ)": -33.3, "CCSD(T)": -37.3, "ωB97M-V in C-PCM": -43.0}, "energy_without_thermal_terms_by_ωB97M-V_kJ_per_mol": -25.1}, "starts_in_the_search": 8298, "series": ["Ge–SiH₃, with OH or SiH₃ on the centre, in which what changes is the number of SiH₃ groups on the centre", "Ge(SiH₃)–SiH₃, with H or OH on the centre, in which what changes is the number of OH groups on the centre", "Ge(SiH₃)–SiH₃, with OH or F on the centre, in which what changes is the number of F groups on the centre", "M(OH)₂ with two M′H₃ groups, one of which leaves, in which what changes is the elements M and M′", "Ge(SiH₃)(OH)₂–SiH₃ with each etchant"], "structures_ang": {"the separate cluster": ["O -0.869 -1.745 0.795", "Ge -0.064 -0.153 0.389", "O 0.074 0.758 1.970", "Si 2.197 -0.765 -0.128", "Si -1.464 1.079 -1.136", "H -1.830 -1.659 0.901", "H -0.764 1.171 2.234", "H 2.761 -1.532 1.010", "H 2.994 0.466 -0.354", "H 2.204 -1.599 -1.355", "H -0.835 2.392 -1.423", "H -1.609 0.303 -2.392", "H -2.795 1.282 -0.510"], "the reactants' complex": ["O 1.152 0.670 3.599", "Ge 0.264 0.931 1.980", "O 1.253 0.191 0.722", "Si -1.791 -0.255 2.409", "Si 0.104 3.315 1.646", "O 1.726 -2.086 3.619", "C -2.298 -0.627 -3.541", "N -1.353 -0.516 -2.383", "C -1.692 -1.557 -1.359", "C -1.473 0.847 -1.770", "C 0.053 -0.729 -2.860", "O 1.272 -2.415 0.855", "O 3.822 0.007 1.435", "O 2.021 1.833 -1.189", "H 2.002 1.139 3.613", "H 2.074 -2.700 0.393", "H -2.283 0.069 3.774", "H -2.824 0.153 1.423", "H -1.582 -1.722 2.305", "H 1.463 3.913 1.576", "H -0.637 3.944 2.771", "H -0.619 3.606 0.381", "H 1.556 -1.119 3.680", "H -2.197 -1.628 -3.979", "H -3.319 -0.472 -3.173", "H -2.036 0.141 -4.278", "H -2.713 -1.378 -1.003", "H -0.976 -1.476 -0.534", "H -1.617 -2.545 -1.829", "H -0.771 0.911 -0.933", "H -2.502 0.982 -1.420", "H -1.224 1.594 -2.533", "H 0.726 -0.652 -1.999", "H 0.290 0.044 -3.600", "H 0.118 -1.726 -3.311", "H 1.255 -1.405 0.752", "H 1.592 -2.284 2.664", "H 2.854 0.087 1.185", "H 3.823 -0.615 2.176", "H 2.760 2.326 -0.806", "H 1.725 1.207 -0.457"], "saddle 1": ["O -0.014 1.211 -0.305", "Ge 0.005 1.397 1.506", "O -1.753 0.767 1.683", "Si -0.076 3.704 2.151", "Si 1.410 -0.202 2.608", "O 2.527 2.204 1.135", "C -0.272 -4.075 -1.717", "N -0.235 -2.648 -1.261", "C -0.846 -1.770 -2.312", "C -1.007 -2.510 0.016", "C 1.188 -2.234 -1.032", "O -1.433 3.106 -1.581", "O -3.479 2.387 0.235", "O 2.509 1.306 -1.117", "H 0.915 1.180 -0.683", "H -2.023 0.729 2.614", "H 0.859 3.951 3.278", "H -1.444 4.095 2.584", "H 0.316 4.555 0.998", "H 0.592 -1.345 3.099", "H 2.438 -0.731 1.679", "H 2.068 0.433 3.777", "H 2.675 3.158 1.064", "H 0.299 -4.158 -2.649", "H 0.177 -4.702 -0.937", "H -1.318 -4.361 -1.882", "H -1.886 -2.084 -2.464", "H -0.805 -0.733 -1.963", "H -0.272 -1.887 -3.239", "H -0.986 -1.460 0.325", "H -2.039 -2.833 -0.165", "H -0.536 -3.143 0.778", "H 1.740 -2.349 -1.972", "H 1.617 -2.876 -0.254", "H 1.197 -1.187 -0.711", "H -0.858 2.426 -1.137", "H -1.020 3.957 -1.368", "H -2.915 1.793 0.785", "H -2.851 2.731 -0.436", "H 2.948 0.444 -1.097", "H 2.591 1.750 -0.033"], "intermediate 1": ["O -1.315 -1.749 2.774", "Ge -0.743 -1.605 1.006", "O -0.713 0.366 1.261", "Si -2.503 -1.561 -0.631", "Si 1.616 -1.666 0.563", "O -0.655 -3.645 0.925", "C -1.119 2.308 -1.944", "N 0.326 2.124 -2.299", "C 0.587 0.675 -2.577", "C 0.650 2.933 -3.519", "C 1.184 2.577 -1.155", "O 0.826 -0.939 4.358", "O 0.552 -4.659 3.092", "O 1.119 1.425 2.845", "H -1.450 -2.689 2.972", "H -1.591 0.711 1.479", "H -3.413 -2.726 -0.454", "H -3.314 -0.316 -0.547", "H -1.926 -1.639 -2.000", "H 1.850 -2.255 -0.784", "H 2.307 -2.523 1.560", "H 2.248 -0.322 0.583", "H -1.535 -4.049 0.896", "H -1.332 1.718 -1.046", "H -1.297 3.373 -1.754", "H -1.730 1.960 -2.785", "H 0.325 0.100 -1.684", "H 1.650 0.549 -2.815", "H -0.036 0.363 -3.423", "H 0.010 2.592 -4.342", "H 0.457 3.989 -3.297", "H 1.707 2.780 -3.767", "H 0.937 1.973 -0.275", "H 0.976 3.636 -0.964", "H 2.235 2.437 -1.433", "H 1.023 -0.080 3.924", "H 0.048 -1.268 3.848", "H 0.108 -4.280 2.279", "H 0.811 -3.880 3.607", "H 0.720 2.191 3.284", "H 0.401 1.068 2.236"], "saddle 2": ["O 0.627 1.629 3.419", "Ge -0.727 0.936 2.443", "O -0.773 2.151 1.080", "Si -2.624 0.747 3.866", "Si -3.126 -0.337 0.452", "O 2.710 -0.776 1.208", "C 1.702 -1.290 -3.122", "N 0.437 -1.127 -2.336", "C 0.310 -2.253 -1.354", "C 0.471 0.180 -1.603", "C -0.738 -1.145 -3.267", "O 2.940 1.905 1.896", "O 0.075 -0.606 1.881", "O 1.465 3.111 -0.128", "H 1.461 1.745 2.899", "H -1.484 1.858 0.479", "H -2.272 1.110 5.267", "H -3.092 -0.657 3.826", "H -3.665 1.672 3.363", "H -2.850 -1.827 0.271", "H -3.417 -0.014 -1.008", "H -4.564 -0.452 0.936", "H 3.131 -1.374 1.843", "H 1.780 -0.460 -3.833", "H 2.548 -1.277 -2.424", "H 1.661 -2.248 -3.655", "H -0.627 -2.127 -0.800", "H 1.166 -2.217 -0.671", "H 0.299 -3.198 -1.910", "H -0.456 0.282 -1.028", "H 0.557 0.990 -2.337", "H 1.334 0.181 -0.929", "H -0.750 -2.107 -3.793", "H -1.652 -1.019 -2.676", "H -0.628 -0.320 -3.982", "H 2.520 2.371 1.136", "H 2.976 0.960 1.620", "H 1.751 -0.774 1.453", "H -0.528 -1.094 1.295", "H 0.618 2.796 0.277", "H 1.435 4.077 -0.053"], "intermediate 2": ["O -0.694 -2.134 -0.034", "Ge -2.015 -1.057 -0.566", "O -2.017 0.447 0.423", "Si -1.966 -0.724 -2.935", "Si -1.109 2.953 -1.503", "O -3.490 -1.950 0.026", "C 1.833 0.121 -1.400", "N 2.535 0.641 -0.181", "C 3.763 -0.177 0.076", "C 2.922 2.072 -0.402", "C 1.613 0.550 0.998", "O -1.204 0.371 3.013", "O -3.347 -3.157 2.488", "O -0.700 -2.335 2.690", "H -0.648 -2.221 0.956", "H -1.724 1.244 -0.141", "H -2.295 -2.022 -3.575", "H -2.985 0.292 -3.279", "H -0.611 -0.284 -3.331", "H -2.161 3.912 -2.056", "H -0.360 2.723 -2.812", "H -0.166 4.014 -0.937", "H -4.308 -1.441 -0.100", "H 2.511 0.210 -2.257", "H 1.563 -0.926 -1.227", "H 0.930 0.722 -1.560", "H 4.264 0.216 0.969", "H 4.422 -0.099 -0.797", "H 3.460 -1.219 0.235", "H 2.013 2.654 -0.589", "H 3.432 2.437 0.498", "H 3.593 2.121 -1.268", "H 0.721 1.149 0.786", "H 1.335 -0.499 1.143", "H 2.136 0.935 1.881", "H -0.423 0.935 3.118", "H -1.471 0.469 2.063", "H -3.475 -4.108 2.355", "H -3.450 -2.756 1.591", "H -0.810 -1.379 2.906", "H -1.615 -2.698 2.734"], "saddle 3": ["O -0.968 -2.225 0.044", "Ge -2.089 -0.956 -0.561", "O -1.762 0.612 0.185", "Si -2.071 -0.966 -2.954", "Si -1.064 2.827 -1.848", "O -3.689 -1.550 0.121", "C 1.977 0.046 -1.377", "N 2.572 0.423 -0.054", "C 4.066 0.457 -0.168", "C 2.069 1.775 0.352", "C 2.171 -0.589 0.978", "O -0.771 0.753 2.647", "O -3.617 -2.362 2.736", "O -0.856 -2.014 2.795", "H -0.866 -2.181 1.030", "H -1.494 1.501 -0.639", "H -2.506 -2.298 -3.442", "H -3.006 0.080 -3.435", "H -0.696 -0.676 -3.425", "H -2.185 3.483 -2.626", "H -0.127 2.436 -2.969", "H -0.351 4.040 -1.290", "H -4.398 -0.899 -0.006", "H 2.282 0.791 -2.121", "H 2.344 -0.948 -1.654", "H 0.887 0.037 -1.276", "H 4.484 0.730 0.808", "H 4.340 1.203 -0.924", "H 4.414 -0.538 -0.469", "H 0.977 1.731 0.427", "H 2.509 2.034 1.322", "H 2.369 2.502 -0.413", "H 1.079 -0.609 1.039", "H 2.553 -1.570 0.669", "H 2.605 -0.295 1.941", "H -1.119 0.736 1.708", "H 0.140 1.073 2.571", "H -3.912 -3.284 2.765", "H -3.693 -2.097 1.785", "H -0.774 -1.031 2.838", "H -1.821 -2.182 2.894"], "the products' complex": ["O 1.438 0.560 -2.171", "Ge -0.226 1.333 -2.199", "O 0.211 2.563 -3.480", "Si -1.893 -0.202 -2.998", "Si 0.426 -3.687 -1.753", "O 1.188 3.413 0.668", "C -0.986 -1.193 1.228", "N 0.121 -0.715 2.117", "C 1.376 -0.561 1.311", "C -0.254 0.609 2.712", "C 0.349 -1.711 3.213", "O -0.599 2.127 -0.703", "O -2.997 1.695 0.277", "O 3.248 2.080 -0.666", "H 1.413 -0.323 -1.770", "H -0.464 3.257 -3.541", "H -2.252 -1.155 -1.922", "H -1.372 -0.945 -4.172", "H -3.094 0.575 -3.395", "H 0.602 -2.258 -2.104", "H -1.008 -3.953 -1.486", "H 1.222 -3.995 -0.539", "H 0.480 2.934 0.115", "H -0.709 -2.174 0.826", "H -1.119 -0.469 0.419", "H -1.903 -1.273 1.824", "H 1.193 0.179 0.525", "H 2.178 -0.222 1.976", "H 1.627 -1.533 0.870", "H -0.420 1.320 1.896", "H 0.569 0.948 3.353", "H -1.170 0.479 3.300", "H 1.158 -1.343 3.855", "H -0.579 -1.815 3.788", "H 0.627 -2.670 2.760", "H 1.126 4.343 0.408", "H 0.889 -4.533 -2.881", "H -3.582 2.320 -0.175", "H -2.083 1.868 -0.115", "H 2.600 2.611 -0.147", "H 2.669 1.517 -1.227"]}, "run_times": ["search by a learned potential (OrbMol-v2) plus a model of solvation (41 atoms): 860 s on 32 vCPUs (AMD EPYC).", "convergence of saddles, with the descents to their ends, by B3LYP-D4 in C-PCM water, in PySCF, 4 runs (41 atoms): 1,711 to 2,605 s each on 16 vCPUs (AMD EPYC).", "relaxation of the lowest candidates by B3LYP-D4 in C-PCM water, in PySCF, 4 runs (41 atoms): 1,070 to 1,230 s each on 16 vCPUs (AMD EPYC).", "vibrations by B3LYP-D4 in C-PCM water, in PySCF, 14 runs (41 atoms): 847 to 1,217 s each on 32 vCPUs (AMD EPYC, Intel Xeon).", "def2-TZVPD single points in PySCF, in four functionals in SMD water, and in ωB97M-V also in C-PCM and a vacuum, 9 runs (41 atoms): 1,296 to 1,903 s each on 8 vCPUs (AMD EPYC).", "search by a learned potential (OrbMol-v2) plus a model of solvation, 3 runs (11 to 28 atoms): 35 to 2,044 s each on 16 vCPUs (AMD EPYC).", "relaxation of the lowest candidates by B3LYP-D4 in C-PCM water, in PySCF, 4 runs (3 to 13 atoms): 15 to 128 s each on 4 vCPUs (AMD EPYC).", "vibrations by B3LYP-D4 in C-PCM water, in PySCF, 2 runs (13 to 28 atoms): 110 to 659 s each on 16 vCPUs (AMD EPYC, Intel Xeon).", "relaxation of the lowest candidates by B3LYP-D4 in C-PCM water, in PySCF (28 atoms): 419 s on 8 vCPUs (AMD EPYC).", "search by a learned potential (OrbMol-v2) plus a model of solvation, 2 runs (3 to 5 atoms): 10 to 16 s each on 4 vCPUs (AMD EPYC).", "vibrations by B3LYP-D4 in C-PCM water, in PySCF, 3 runs (3 to 11 atoms): 7 to 236 s each on 4 vCPUs (AMD EPYC).", "def2-TZVPD single points in PySCF, in four functionals in SMD water, and in ωB97M-V also in C-PCM and a vacuum, 5 runs (3 to 28 atoms): 18 to 758 s each on 4 vCPUs (AMD EPYC)."]}